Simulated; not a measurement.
{"step": "CH2CHNH2* → CHCHNH2* + H*", "face": "NiAl(110)", "about": "Part of a network of reactions for the thermal atomic layer deposition of NiAl on itself. The slab was cut from the crystal at rev-vdW-DF2's lattice (a = 2.881 Å), and is 6.2 Å thick, with its lowest 50% of atoms held and Al and Ni outermost. In rev-vdW-DF2 it had the lowest surface energy of 8 endings of 5 low-index faces that aren't polar, each in its smallest cell, at chemical potentials midway between those of the film's equilibria with its two neighbouring solids. In rev-vdW-DF2's tests of this slab with Cl, CO and an adatom, a finer k-mesh than the energies' moved an energy of adsorption by up to 0.02 eV (1.2%), a wider cell (where the site was the same) by 0.01 eV (1.1%), and more held layers by 0.04 eV (2.9%), where the percentages are of those energies' mean size.", "method": "Plane-wave PAW DFT in our DFT code. rev-vdW-DF2 made the structures and vibrations, from starts that learned potentials proposed, and r²SCAN+rVV10, optB88-vdW and RPBE are single points on those structures. optB88-vdW is close kin to rev-vdW-DF2, so their agreement shows little, and RPBE has no dispersion, so it binds large fragments too weakly. A star marks what is adsorbed. Each fragment is alone in its cell on a clean face, where a film that grows is crowded and rough. Energies are electronic, with no zero-point energy unless they say so. The slab is Al32Ni32, with its lowest 32 atoms held, in a cell of 0.94 nm² by 22.5 Å, with a dipole correction. Its k-mesh is 2×2 shifted for structures and 3×3 for energies, which are extrapolated from a Gaussian smearing of 0.2 eV. Each energy had a search for lower electronic states. rev-vdW-DF2's also tested for a magnet, and the other methods have spin only where it found one. Wavenumbers are with the slab held still, so by the reduced mass the stretch of a bond to one of its atoms is too low, by up to about half where that atom is much the lighter. Reactants and products are each at their lowest found, and apart, from runs that aren't among those timed here. Free molecules and solids were relaxed in rev-vdW-DF2 too, in cells and meshes of their own, and each method has one cutoff for them and the slab. Atoms count as bonded within 1.22 times the sum of their covalent radii plus 0.1 Å, and hollows of different stacking aren't told apart.", "search": "The learned potential PET-MAD began 18 scans and 40 guesses with the bonds half made, and refined the lowest, which it also tried at 24 other places. Another learned potential climbed from 32 copies of the lowest tops. DFT tried 1 of the lowest paths, and a lower one may exist. Moves between sites and conformers are taken to be faster than the step. One calculator jumped between all these structures, which is the likely cause of any warning on its trajectory's energy.", "known_errors": ["Against 15 barriers of small molecules on Ru, Rh, Ir and NiAl, derived from measurements (three are those of functionals that match molecular beams, one of them RPBE), the mean absolute error was 0.41 eV (46% of the mean size) in rev-vdW-DF2, 0.50 (55%) in r²SCAN+rVV10, 0.35 (39%) in optB88-vdW and 0.16 (18%) in RPBE. On average rev-vdW-DF2 put the 7 from the gas 0.56 eV (77%) too low, the 5 splittings on the surface 0.29 eV (31%) too low and the 3 recombinations 0.28 eV (22%) too high. In rev-vdW-DF2, 29 differences between them of over 0.2 eV (0.87 on average) were 58% off, and 86% had the right sign. So rev-vdW-DF2 missed our pass mark (0.2 eV and 25%, with differences under 50% off and 85% right in sign). RPBE met it. Trends between faces are barely tested. No measured case had a halogen, a precursor or a large ligand, or was on Mo or a silicide.", "A random 162 steps were searched again on PET-MAD alone, about three times as hard and from another seed. In rev-vdW-DF2 its top was over 0.1 eV lower (about 14% of a typical barrier) in 24, and that much higher in 11. Only 10 of the lower ones were converged saddles that lead to the products, and those were at most 0.5 eV lower.", "As a test of the program alone, VASP made r²SCAN+rVV10 single points on the same structures for 1099 steps of smaller fragments without spin. Its barriers differed from our DFT code's by a mean 0.004 eV (0.6% of their mean size), and by at most 0.03."], "outcome": "The top is a saddle that was converged on DFT's forces, with a negative curvature along its mode. DFT relaxations from its two sides gave the structures before and after it. Those could stop at 0.05 eV/Å, so either may be a shelf and no true minimum.", "top_above_the_reactants_eV": {"rev-vdW-DF2": 0.7, "r²SCAN+rVV10": 0.6, "optB88-vdW": 0.79, "RPBE": 0.9, "range": "0.30 eV, 40% of their mean size (0.19 eV without RPBE)"}, "top_above_the_free_molecule_eV": {"rev-vdW-DF2": -0.17, "r²SCAN+rVV10": -0.5, "optB88-vdW": -0.02, "RPBE": 0.95, "range": "1.45 eV, 354% of their mean size (0.48 eV without RPBE)", "signs": "differ, but only by RPBE's"}, "reaction_energy_eV": {"rev-vdW-DF2": 0.05, "r²SCAN+rVV10": -0.08, "optB88-vdW": 0.07, "RPBE": 0.25, "range": "0.33 eV, 293% of their mean size (0.15 eV without RPBE)", "signs": "differ"}, "rates": {"about": "By transition-state theory, at kT/h over the highest in free energy of the top and the two sides, with no tunnelling, diffusion or count of equivalent paths. Where two fragments meet, a constant is per site, and is to be multiplied by both coverages. The adsorbate's atoms vibrate harmonically on a rigid slab, with imaginary modes and those under 50 cm⁻¹ raised to that, which understates the entropy of what is loosely bound.", "°C": [200, 300, 400], "forward": {"rev-vdW-DF2_zero_point_change_to_the_top_eV": -0.15, "rev-vdW-DF2_prefactor_over_the_top_at_300_°C_per_s": "1.7e+12", "log10_rate_constant_per_s": {"rev-vdW-DF2": [6.4, 7.4, 8.2], "r²SCAN+rVV10": [7.4, 8.3, 8.9], "optB88-vdW": [5.4, 6.6, 7.5], "RPBE": [4.2, 5.6, 6.6], "range": [3.2, 2.7, 2.3], "range_without_RPBE": [2.0, 1.7, 1.4]}}, "backward": {"rev-vdW-DF2_zero_point_change_to_the_top_eV": -0.01, "rev-vdW-DF2_prefactor_over_the_top_at_300_°C_per_s": "6.2e+12", "log10_rate_constant_per_s": {"rev-vdW-DF2": [5.9, 7.2, 8.0], "r²SCAN+rVV10": [5.6, 6.9, 7.8], "optB88-vdW": [5.2, 6.6, 7.5], "RPBE": [6.0, 7.2, 8.1], "range": [0.8, 0.6, 0.6], "range_without_RPBE": [0.7, 0.6, 0.5]}}, "from_the_gas": {"about": "Of an ideal gas that is trapped at every collision, and then either leaves or takes this step, on 15 sites a nm².", "collisions_per_site_and_s_at_10_Pa": [12000.0, 11000.0, 10000.0], "log10_chance_per_collision": {"rev-vdW-DF2": [-3.0, -3.4, -3.6], "r²SCAN+rVV10": [-0.1, -0.6, -1.2], "optB88-vdW": [-4.6, -4.7, -4.8], "RPBE": [-14.8, -13.2, -12.0], "range": [14.7, 12.6, 10.8], "range_without_RPBE": [4.5, 4.1, 3.6]}}}, "in_rev-vdW-DF2": {"apart": {"CH2CHNH2*": "C to 1 Ni (×2); N to 1 Al", "CHCHNH2*": "C to 1 Al and 1 Ni; C to 1 Ni; N to 1 Al", "H*": "H to 1 Al and 2 Ni"}, "along_the_path": {"before": {"eV_against_the_top_on_the_structures_mesh": -0.69, "parting_C1–H2_Å": 1.1, "bonded": "C to 1 Ni (×2); N to 1 Al"}, "top": {"eV_against_the_top_on_the_structures_mesh": 0.0, "parting_C1–H2_Å": 1.73, "bonded": "C to 1 Al and 2 Ni; H to 1 Ni; C to 1 Ni; N to 1 Al"}, "after": {"eV_against_the_top_on_the_structures_mesh": -0.56, "parting_C1–H2_Å": 3.04, "bonded": "C to 1 Al and 2 Ni; H to 1 Al and 2 Ni; C to 1 Ni; N to 1 Al"}}, "at_the_top": {"bonds_to_the_slab_Å": {"C1–Ni(s)": [2.0, 2.07], "C1–Al(s)": [2.17], "H2–Ni(s)": [1.49], "C4–Ni(s)": [2.02], "N6–Al(s)": [2.02]}, "own_bonds_Å": {"C1–H3": 1.11, "C1–C4": 1.44, "C4–H5": 1.09, "C4–N6": 1.47, "N6–H7": 1.03, "N6–H8": 1.03}, "bader_charge_e": -0.93, "bader_charges_e": {"C1": -0.61, "H2": -0.08, "H3": 0.02, "C4": 0.15, "H5": 0.04, "N6": -1.2, "H7": 0.38, "H8": 0.37}, "work_function_eV": {"clean": 4.89, "with_it": 3.79}, "d_band_centre_of_the_bonded_atoms_when_clean_eV": -1.53, "largest_move_of_a_slab_atom_Å": 0.23, "wavenumbers_cm-1": "736i 175 209 293 357 380 417 468 550 652 776 882 926 1004 1129 1148 1190 1327 1546 1851 2813 3019 3260 3349", "structure_Å": "C1 0.00 0.00 1.33; H2 1.44 0.94 1.50; H3 -0.72 0.57 1.96; C4 0.25 -1.31 1.87; H5 -0.35 -1.65 2.73; N6 1.66 -1.68 1.94; H7 1.80 -2.66 2.24; H8 2.20 -1.07 2.58; Al(s) -1.38 0.87 -0.10; Ni(s) 1.22 0.90 0.03; Ni(s) -0.54 -1.53 0.03; Al(s) 2.18 -1.59 -0.01"}}, "notes": ["No barrier was sought between the gas and its adsorbed state."], "run_times": ["a search for a fragment's poses with the learned potential PET-MAD (72 atoms): 331 s on 16 vCPUs (AMD EPYC).", "a search for a step's saddles with the learned potential PET-MAD (72 atoms): 537 s on 16 vCPUs (AMD EPYC).", "rev-vdW-DF2 search for a saddle and its ends in our DFT code, with the learned potential PET-MAD choosing the steps (72 atoms): 257 s on 16 vCPUs (AMD EPYC).", "rev-vdW-DF2 relaxation of a slab in our DFT code (64 atoms): 23 s on 16 vCPUs (AMD EPYC).", "rev-vdW-DF2 single point on a slab in our DFT code, with a search for lower electronic states, 3 runs (64 to 72 atoms): 11 to 252 s each on 16 vCPUs (AMD EPYC).", "r²SCAN+rVV10 single point on a slab in our DFT code, with a search for lower electronic states, 2 runs (64 to 72 atoms): 71 to 147 s each on 16 vCPUs (AMD EPYC).", "optB88-vdW single point on a slab in our DFT code, with a search for lower electronic states, 2 runs (64 to 72 atoms): 18 to 40 s each on 16 vCPUs (AMD EPYC).", "RPBE single point on a slab in our DFT code, with a search for lower electronic states, 2 runs (64 to 72 atoms): 17 to 36 s each on 16 vCPUs (AMD EPYC).", "searches for saddles and their ends with a learned potential, and not DFT (72 atoms): 22 s on one shared H100.", "rev-vdW-DF2 force constants of an adsorbate by finite differences in our DFT code, 2 runs (72 atoms): 268 to 377 s each on 16 vCPUs (AMD EPYC)."]}